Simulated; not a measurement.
{"formula": "GdOs2Si2", "space_group": "I4/mmm", "property": "magnetic moments under pressure", "method": {"name": "r²SCAN, from cells of slightly less and more volume with the shape and atoms relaxed, at 0 K", "program": "dft", "known_error": "In our tests of r²SCAN on three strongly magnetic metals, the net moment's fall with pressure was within 12% of the measured one in two of them, but three times too small in YFe₂, and in 29 crystals whose d ln m/d ln V was 1 or more, another meta-GGA found no magnetic order in half, and typically differed by a factor of two in the rest."}, "notes": ["The values leave out spin–orbit coupling.", "The remaining notes are on the crystal's structure and ground state.", "A non-collinear magnetic order, of which none was calculated, may be lower.", "r²SCAN can choose the wrong magnetic order in a metal."], "caution": "The crystal's structure or ground state is in some doubt; see the notes after the results.", "structure": {"cell": {"a": 4.174, "c": 9.679}, "sites": [["Gd", "2a", 0, 0, 0], ["Os", "4d", 0, 0.5, 0.25], ["Si", "4e", 0, 0, 0.3694]], "relaxed_in": "r²SCAN", "starting_structure": "a calculated one from the Materials Project"}, "values": {"log_moment_slope_with_log_volume": 0.04, "hydrostatic_bulk_modulus_GPa": 171}, "ground_state": {"method": "r²SCAN", "program": "dft", "energy_above_hull_meV_per_atom": 0, "magnetic_order": "ferromagnetic", "kind_of_order_is_decided_in_this_method": false}, "notes_on_the_results": {"notes": ["With 2% less and more volume (steps of 0.02 in ln V), and the shape and atoms relaxed, in the same magnetic order, the pressure changes by +3.60 and −3.23 GPa, which is a bulk modulus of 171 GPa. Each 1% of volume changes a by 0.31% and c by 0.38%.", "The integral of the spin density's size, which is 1.47 μB per atom, changes by −0.09% when squeezed and by +0.08% when stretched, so d ln m/d ln V is 0.04. The net moment changes by −0.005 and +0.005 μB per formula unit.", "The remaining notes are on the crystal's structure and ground state.", "The magnetic order is undecided, since the lowest states are too close to rank with confidence."]}, "run_times": {"this_property": ["r²SCAN relaxation in a fixed cell, 5 runs (5 atoms, 1,125 k-points, spin-polarised): from 10 s to 13 s (both of those: 3 steps) on 16 vCPUs (AMD EPYC), summing to 57 s."]}}